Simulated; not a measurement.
{"formula": "Ag2AsPSe4", "space_group": "P1", "property": "refractive index and optical absorption", "method": {"name": "r²SCAN+rVV10 by independent particles, moved to HSE06's gap, without excitons, local fields, phonons or spin–orbit coupling", "program": "dft", "known_error": "In our tests on 54 crystals with direct gaps over 1.2 eV, it missed the refractive index measured below the gap by 3% on average, while Abbe numbers were about a quarter too high, and absorption near the edge was often only half the measured."}, "notes": ["The onsets share the error of HSE06's gap. In our tests on 80 compounds of Cu or Ag, HSE06 missed the measured gap by 0.35 eV on average, and was usually too narrow.", "Coordinates of k are in the reciprocal axes of the conventional cell.", "The remaining notes are on the crystal's structure and ground state.", "r²SCAN+rVV10 puts Cu's and Ag's filled d levels too high, so such a compound's gap is typically 0.6 to 1.1 eV too narrow, and can close."], "caution": "Some of these results are doubtful; see the notes after them.", "values": {"refractive_index_at_long_wavelengths": 2.86, "electronic_permittivity": 8.17, "refractive_index_at_589_nm": 3.3, "refractive_index_at_589_nm_by_polarisation": {"at 49° from a": 3.03, "at 28° from c": 3.34, "at 47° from a": 3.52}, "birefringence_at_long_wavelengths": 0.298, "birefringence_at_589_nm": 0.49, "abbe_number": null, "onset_of_direct_absorption_at_1_per_μm_eV": 2.35, "onset_above_band_gap_eV": 0.15, "onset_of_direct_absorption_at_10_per_μm_eV": 2.54, "direct_absorption_at_589_nm_per_μm": 0, "efficiency_of_an_ideal_solar_cell_0.5_μm_thick_by_direct_absorption_percent": 14.6}, "structure": {"cell": {"a": 5.795, "b": 5.79, "c": 6.183, "alpha": 90.95, "beta": 91.35, "gamma": 99.41}, "sites": [["Ag", "1a", 0, 0, 0], ["Ag", "1a", -0.0169, 1.0108, 0.4965], ["As", "1a", 0.3582, 0.618, 0.8109], ["P", "1a", 0.5884, 0.3524, 0.3123], ["Se", "1a", 0.2408, 0.4038, 0.1378], ["Se", "1a", 0.3958, 0.2453, 0.6279], ["Se", "1a", 0.6195, 0.9776, 0.2375], ["Se", "1a", 0.9596, 0.6384, 0.7433]], "relaxed_in": "r²SCAN+rVV10", "starting_structure": "a calculated one from the Alexandria database"}, "ground_state": {"method": "r²SCAN+rVV10", "program": "dft", "energy_above_hull_meV_per_atom": 87, "magnetic_order": "none"}, "notes_on_the_results": {"notes": ["Every transition is moved up by 0.53 eV, which makes the least direct gap 2.30 eV, as in HSE06. The band gap in HSE06 is 2.20 eV, and without phonons nothing is absorbed between the two.", "The transition across r²SCAN+rVV10's least direct gap, at the zone-boundary point k = (0.5, −0.5, 0), is allowed: its Kane energy 2|p|²/m is 1.06 eV, as a mean over polarisations.", "Some polarisation reaches 1 per μm at 2.31 eV, and at 2.41 eV all of them do, a spread of 0.10 eV. The first polarisation lies at 48° from b and the last at 49° from c, 82° apart.", "Up to 9 eV, the mean ε₂, smoothed, has peaks of 11 at 3.7 eV and 6.2 at 7.9 eV.", "The mean index rises by 0.6930 from 656 to 486 nm, for an Abbe number of 3.3, which doesn't count, since the crystal absorbs at or near those wavelengths.", "Sunlight (AM1.5G) offers 10.6 mA/cm² above the band gap of 2.20 eV, of which a film 500 nm thick on a mirror, with no reflection at its front, absorbs 8.4 by direct transitions. With only the radiative loss of a perfect absorber with that gap, a film's efficiency would be 14.6%.", "Spin–orbit coupling, which is left out, narrows the band gap by 0.06 eV, and may move the onsets by as much."]}, "run_times": {"this_property": ["HSE06 single point with band energies (8 atoms, 48 k-points, bands at 12 k-points): 45 s on 16 vCPUs (AMD EPYC).", "r²SCAN+rVV10 single point with independent-particle optics, 2 runs (8 atoms, 90 k-points): 57 s (1 k-point for the optics, 15 empty bands) and 8.1 min (38 empty bands) on 4 vCPUs (AMD EPYC).", "Together these used 48 vCPU-minutes."]}}